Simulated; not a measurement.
{"formula": "MnTa4S10", "space_group": "R3m", "property": "band gap", "method": {"name": "HSE06, without phonons or spin–orbit coupling", "program": "dft", "known_error": "In our tests HSE06 left no gap in two magnets that are measured to have one of about 1 eV or more."}, "notes": ["The calculation keeps the crystal's symmetry, so it could miss a gap that needs orbitals or charges to order, or atoms to pair.", "Spin–orbit coupling, which is left out, can open a gap in a partly filled 4d or 5d shell.", "The remaining notes are on the crystal's structure and ground state.", "Without a U, r²SCAN+rVV10 can turn an insulating sulfide or selenide with moments into a metal, as r²SCAN did GaV₄S₈ in our tests, though most such metals had no gap in HSE06 either.", "r²SCAN+rVV10 can give a metal moments that are too large, or that the real one lacks, and can choose the wrong order."], "caution": "The crystal's structure or ground state is in some doubt; see the notes after the results.", "values": {"band_gap_eV": 0.0}, "structure": {"cell": {"a": 3.32, "c": 90.733}, "sites": [["Mn", "3a", 0, 0, 0], ["Ta", "3a", 0, 0, 0.2002], ["Ta", "3a", 0, 0, 0.3979], ["Ta", "3a", 0, 0, 0.6014], ["Ta", "3a", 0, 0, 0.799], ["S", "3a", 0, 0, 0.0475], ["S", "3a", 0, 0, 0.0818], ["S", "3a", 0, 0, 0.2509], ["S", "3a", 0, 0, 0.2853], ["S", "3a", 0, 0, 0.4485], ["S", "3a", 0, 0, 0.4829], ["S", "3a", 0, 0, 0.6516], ["S", "3a", 0, 0, 0.6818], ["S", "3a", 0, 0, 0.8497], ["S", "3a", 0, 0, 0.8841]], "relaxed_in": "r²SCAN+rVV10", "starting_structure": "a calculated one, made by putting other elements into a structure from the Materials Project or the Crystallography Open Database and relaxing it with the learned potential PET-OMat"}, "ground_state": {"method": "r²SCAN+rVV10", "program": "dft", "energy_above_hull_meV_per_atom": 48, "band_gap_eV": 0.0, "band_gap_with_spin_orbit_eV": 0.0, "magnetic_order": "ferrimagnetic", "kind_of_order_is_decided_in_this_method": false}, "notes_on_the_results": {"notes": ["Neither spin has a gap at the Fermi level in HSE06.", "The remaining notes are on the crystal's structure and ground state.", "The magnetic order is undecided, since the states that were compared may fill their orbitals differently."]}, "run_times": {"this_property": ["HSE06 single point with band energies, 2 runs (30 atoms, 32 k-points, bands at 9 k-points, spin-polarised): 4.1 to 4.5 min each on 32 vCPUs (AMD EPYC).", "PBEsol+U single point, 8 runs (30 atoms, 15 k-points, spin-polarised): 43 to 89 s each on 4 vCPUs (AMD EPYC), summing to 8.8 min.", "PBEsol+U search for the lowest filling of the orbitals (30 atoms, 15 k-points, spin-polarised, light settings): 2.6 min on 4 vCPUs (AMD EPYC).", "Together these used 5.4 vCPU-hours."]}}